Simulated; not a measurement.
{"subject": "Diffusion of Si along the Σ5 (310)[001] symmetric tilt boundary of Ta (bcc)", "series": ["Solutes and the host's own atoms diffusing along the Σ5 (310)[001] symmetric tilt boundary of Ta (bcc), in which the moving element changes", "Diffusion of Si along grain boundaries of Ta (bcc), in which the boundary changes", "Diffusion of Si along the Σ5 (310)[001] symmetric tilt boundary of metals, in which the host changes"], "method": "Plane-wave PAW r²SCAN, at a cutoff of 330 eV, with no spin–orbit coupling, zero-point energy, tunnelling or entropy. The periodic cell has 152 sites and one defect, 9.9 Å from its images. Its size is fixed, as are the atoms at its second boundary, 13.5 Å away. The perfect crystal's cell has 128 sites, and meshes that are about as dense. A learned potential proposed the defect's forms and the hops between them, some of several atoms at once, within about 4.5 Å of the boundary. An optimiser of ours then relaxed on r²SCAN's forces the forms that might be lowest, and the forms and saddles of the lowest routes, aiming at 0.03 eV/Å, on 4 k-points and with a Gaussian smearing of 0.25 eV. Those runs had no spin. It passed by those of the host's hops that the potential, corrected by the case's DFT results, put about 0.3 eV or more under their route's top. Hops in which atoms pass from site to site in a ring round the cell were left out. Each relaxed hop was traced from end to end, in steps that move no atom by more than about 1 Å, so a short one may have no points but its ends and its top. No frequencies were calculated. Each energy is a single point on 21 k-points, with a search for lower electronic states, extrapolated from a smearing of 0.15 eV. There the program solves a few k-points and interpolates to the rest, and the search's trials take a coarser mesh. The other methods are such single points on r²SCAN's deciding structures, on 21 k-points, scaled to their own volume of Ta: PBEsol (300 eV, lengths × 0.9924) and RPBE (300 eV, lengths × 1.0104). Lengths, charges and moments are r²SCAN's. A route is a chain of hops that carries Si on without end, at least partly along the named direction, and its migration barrier is its highest point over that defect's lowest form. A guest and its vacancy or extra atom travel together, within about half the cell's width, so routes on which they part are left out. Each activation energy counts from the lowest state in its own cell, so where the boundary binds the mover it can have a higher one than the crystal and still carry more. An activation energy adds the cost of forming that defect from the lowest state of Si in the same cell, with the host's atoms taken from or given to the perfect crystal.", "known_errors": "In random cases without a gap, a second search, twice as hard and on another potential, changed the easiest direction's value by 0.03 eV on average (2% of the mean value), and by over 0.1 eV in 4 of 32, and the other direction's by 0.02 eV on average (1% of the mean value), and by over 0.1 eV in 3 of 32. In tests, mostly of metals' grain boundaries, a new search in a cell of about twice the area changed the easiest direction's value by 0.15 eV on average (8% of the mean value), and by over 0.1 eV in 7 of 12, and the other direction's by 0.13 eV on average (6% of the mean value), and by over 0.1 eV in 3 of 11. One ordered boundary or interface at 0 K isn't a real one, which is more disordered and has many routes.", "lab_check": "This sort missed its lab check, of activation energies in metals. Differences between guests in one metal were off by 0.41 eV, or 148% of their measured size. Differences between metals' self-diffusion were off by 0.50 eV, or 54% of their measured size. Most guests' measurements are of the triple product, which includes segregation, and were compared with the route's top over the guest in the perfect crystal. The median of three of our higher-energy boundaries stood for a polycrystal. Each was taken in its easiest direction, though a real polycrystal needs the harder ones too.", "clean_boundary": {"method": "r²SCAN", "crystal": "bcc", "sigma": 5, "disorientation_deg": 36.87, "energy_J_m2": 1.425, "excess_volume_A": 0.3, "work_of_separation_J_m2": 4.27, "roomiest_hole_radius_A": 2.14, "roomiest_hole_radius_in_the_bulk_A": 1.85, "repeat_in_coincidence_cells": 3, "found_by": "A search of 6,943 trials on interatomic potentials, ranked by the learned PET-MAD, varied the grains' slide, the boundary's number of atoms and its repeat, at the crystal's composition. r²SCAN relaxed the lowest candidates, and this is the lowest of those that ended soundly, or the simplest that ties with it. Another form lies within 3% of its energy.", "parted_faces": "That work of separation is to the faces that its cut leaves. "}, "doubts": ["Some of these results are doubtful; see the notes after them."], "in_the_perfect_crystal": [{"defect": "Si on a site", "searched": {"PET-MAD": {"starts": 5, "forms": 1}, "r²SCAN": {"forms": 1}}, "forms": [{"form": "A", "Si": {"neighbours_A": {"Ta": [2.84, 2.84, 2.84, 2.84, 2.84, 2.84, 2.84, 2.84, 3.3, 3.3, 3.3, 3.3, 3.3, 3.3]}, "next_atom_beyond_those_A": 4.66, "Voronoi_volume_A3": 17.7, "from_the_nearest_Ta_site_A": 0.0, "Bader_charge_e": -1.13}, "over_the_lowest_form_eV": {"r²SCAN": 0.0}}], "lowest_form_over_the_lowest_state_of_Si_here_eV": {"r²SCAN": 0.0, "PBEsol": 0.0, "RPBE": 0.0}}, {"defect": "Si in place of Ta, with one Ta vacancy", "searched": {"PET-MAD": {"starts": 25, "forms": 5, "paths": 9}, "r²SCAN": {"forms": 2, "paths": 2}}, "forms": [{"form": "A", "Si": {"neighbours_A": {"Ta": [2.78, 2.78, 2.78, 2.78, 2.85, 2.85, 2.85, 2.85, 3.12, 3.26, 3.26, 3.26, 3.26]}, "next_atom_beyond_those_A": 4.56, "Voronoi_volume_A3": 17.3, "from_the_nearest_Ta_site_A": 0.14, "Bader_charge_e": -1.24}, "emptiest_Ta_site_before_it_was_emptied": {"neighbours_A": {"Ta": [2.86, 2.86, 2.86, 2.86, 2.86, 2.86, 2.86, 2.86, 3.3, 3.3, 3.3, 3.3, 3.3, 3.3]}, "next_atom_beyond_those_A": 4.67, "Voronoi_volume_A3": 18.0}, "nearest_atom_to_that_site_now_A": 2.66, "Si_to_that_A": 3.44, "over_the_lowest_form_eV": {"r²SCAN": 0.0}}, {"form": "B", "Si": {"neighbours_A": {"Ta": [2.82, 2.82, 2.82, 2.84, 2.84, 2.85, 2.89, 3.15, 3.15, 3.15, 3.33, 3.33, 3.33]}, "next_atom_beyond_those_A": 4.54, "Voronoi_volume_A3": 18.8, "from_the_nearest_Ta_site_A": 0.05, "Bader_charge_e": -1.1}, "emptiest_Ta_site_before_it_was_emptied": {"neighbours_A": {"Ta": [2.86, 2.86, 2.86, 2.86, 2.86, 2.86, 2.86, 2.86, 3.3, 3.3, 3.3, 3.3, 3.3, 3.3]}, "next_atom_beyond_those_A": 4.67, "Voronoi_volume_A3": 18.0}, "nearest_atom_to_that_site_now_A": 2.65, "Si_to_that_A": 2.82, "over_the_lowest_form_eV": {"r²SCAN": 0.31}}], "lowest_form_over_the_lowest_state_of_Si_here_eV": {"r²SCAN": 2.53, "PBEsol": 2.57, "RPBE": 2.34}, "main_hops": [{"hop": 1, "between_forms": ["B", "B"], "atoms_that_move_A": [["Si", 2.77]], "Si_at_the_top": {"neighbours_A": {"Ta": [2.72, 2.72, 2.72, 2.72, 2.72, 2.72]}, "next_atom_beyond_those_A": 3.46, "Voronoi_volume_A3": 20.4, "Bader_charge_e": -0.94}, "top_over_its_two_ends_eV": {"r²SCAN": [0.52, 0.52]}, "top_over_the_lowest_form_eV": {"r²SCAN": 0.83}}, {"hop": 2, "between_forms": ["A", "B"], "atoms_that_move_A": [["Ta", 2.45]], "Ta_at_the_top": {"neighbours_A": {"Ta": [2.73, 2.73, 2.8, 2.8, 2.87, 3.29, 3.44, 3.44, 3.46, 3.46, 3.49], "Si": [2.78]}, "next_atom_beyond_those_A": 4.11, "Voronoi_volume_A3": 21.0, "Bader_charge_e": 0.1}, "top_over_its_two_ends_eV": {"r²SCAN": [0.92, 0.61]}, "top_over_the_lowest_form_eV": {"r²SCAN": 0.92}}], "lowest_route_in_any_direction": {"hops_in_a_repeat": 5, "repeat_A": 2.86, "highest_hop": 2, "migration_barrier_eV": {"r²SCAN": 0.92, "PBEsol": 0.83, "RPBE": 0.82}}}, {"defect": "Si as an interstitial, or on a site beside an interstitial Ta atom", "searched": {"PET-MAD": {"starts": 67, "forms": 7, "paths": 379}, "r²SCAN": {"forms": 2, "paths": 8, "further_tops_looked_at": 19}}, "forms": [{"form": "A", "Si": {"neighbours_A": {"Ta": [2.31, 2.31, 2.46, 2.46, 2.47, 2.47]}, "next_atom_beyond_those_A": 3.69, "Voronoi_volume_A3": 14.0, "from_the_nearest_Ta_site_A": 1.65, "Bader_charge_e": -1.27}, "over_the_lowest_form_eV": {"r²SCAN": 0.0}}, {"form": "B", "Si": {"neighbours_A": {"Ta": [2.3, 2.3, 2.73, 2.73, 2.73, 2.74, 2.74, 2.75]}, "next_atom_beyond_those_A": 3.67, "Voronoi_volume_A3": 15.0, "from_the_nearest_Ta_site_A": 1.4, "Bader_charge_e": -1.0}, "host_atoms_well_off_their_sites": 1, "over_the_lowest_form_eV": {"r²SCAN": 0.13}}], "lowest_form_over_the_lowest_state_of_Si_here_eV": {"r²SCAN": 2.8, "PBEsol": 3.06, "RPBE": 2.65}, "main_hops": [{"hop": 1, "between_forms": ["A", "B"], "atoms_that_move_A": [["Si", 1.43]], "Si_at_the_top": {"neighbours_A": {"Ta": [2.3, 2.37, 2.45, 2.52, 2.52, 2.77]}, "next_atom_beyond_those_A": 3.13, "Voronoi_volume_A3": 14.7, "Bader_charge_e": -1.09}, "top_over_its_two_ends_eV": {"r²SCAN": [0.49, 0.35]}, "top_over_the_lowest_form_eV": {"r²SCAN": 0.49}}], "lowest_route_in_any_direction": {"hops_in_a_repeat": 4, "repeat_A": 3.31, "highest_hop": 1, "migration_barrier_eV": {"r²SCAN": 0.49, "PBEsol": 0.44, "RPBE": 0.49}}}], "at_the_boundary": [{"defect": "Si on a site", "searched": {"PET-MAD": {"starts": 29, "forms": 13}, "r²SCAN": {"forms": 2}}, "forms": [{"form": "A", "Si": {"height_A": 0.59, "neighbours_A": {"Ta": [2.62, 2.64, 2.66, 2.67, 2.69, 2.69, 2.71, 2.76, 2.86]}, "next_atom_beyond_those_A": 3.72, "Voronoi_volume_A3": 15.7, "from_the_nearest_Ta_site_A": 0.39, "Bader_charge_e": -1.43}, "over_the_lowest_form_eV": {"r²SCAN": 0.0}}], "lowest_form_over_the_lowest_state_of_Si_here_eV": {"r²SCAN": 0.0, "PBEsol": 0.0, "RPBE": 0.0}}, {"defect": "Si in place of Ta, with one Ta vacancy", "searched": {"PET-MAD": {"starts": 292, "forms": 259, "paths": 160}, "r²SCAN": {"forms": 7, "paths": 6, "further_tops_looked_at": 3}}, "forms": [{"form": "A", "Si": {"height_A": 0.59, "neighbours_A": {"Ta": [2.6, 2.6, 2.61, 2.64, 2.69, 2.7, 2.73, 2.73, 2.73]}, "next_atom_beyond_those_A": 3.7, "Voronoi_volume_A3": 15.1, "from_the_nearest_Ta_site_A": 0.28, "Bader_charge_e": -1.49}, "emptiest_Ta_site_before_it_was_emptied": {"height_A": 0.76, "neighbours_A": {"Ta": [2.64, 2.79, 2.85, 2.85, 2.86, 2.9, 2.95, 2.98, 3.14, 3.14, 3.23, 3.24]}, "next_atom_beyond_those_A": 4.01, "Voronoi_volume_A3": 18.0}, "nearest_atom_to_that_site_now_A": 2.0, "Si_to_that_A": 3.24, "over_the_lowest_form_eV": {"r²SCAN": 0.0}}, {"form": "B", "Si": {"height_A": 0.68, "neighbours_A": {"Ta": [2.6, 2.6, 2.66, 2.66, 2.69, 2.69, 2.74, 2.87]}, "next_atom_beyond_those_A": 3.35, "Voronoi_volume_A3": 16.4, "from_the_nearest_Ta_site_A": 0.1, "Bader_charge_e": -1.38}, "emptiest_Ta_site_before_it_was_emptied": {"height_A": 0.76, "neighbours_A": {"Ta": [2.64, 2.79, 2.85, 2.85, 2.86, 2.9, 2.95, 2.98, 3.14, 3.14, 3.23, 3.24]}, "next_atom_beyond_those_A": 4.01, "Voronoi_volume_A3": 18.0}, "nearest_atom_to_that_site_now_A": 2.21, "Si_to_that_A": 3.14, "over_the_lowest_form_eV": {"r²SCAN": 0.78}}, {"form": "C", "Si": {"height_A": 0.5, "neighbours_A": {"Ta": [2.6, 2.65, 2.66, 2.67, 2.7, 2.7, 2.73, 2.88]}, "next_atom_beyond_those_A": 3.82, "Voronoi_volume_A3": 17.9, "from_the_nearest_Ta_site_A": 0.55, "Bader_charge_e": -1.39}, "emptiest_Ta_site_before_it_was_emptied": {"height_A": 1.03, "neighbours_A": {"Ta": [2.67, 2.79, 2.84, 2.86, 2.91, 3.0, 3.02, 3.05, 3.14, 3.38]}, "next_atom_beyond_those_A": 3.43, "Voronoi_volume_A3": 19.2}, "nearest_atom_to_that_site_now_A": 2.4, "Si_to_that_A": 2.4, "over_the_lowest_form_eV": {"r²SCAN": 1.51}}, {"form": "D", "Si": {"height_A": 0.77, "neighbours_A": {"Ta": [2.59, 2.61, 2.62, 2.65, 2.71, 2.72, 2.73, 2.77, 3.21]}, "next_atom_beyond_those_A": 3.81, "Voronoi_volume_A3": 16.2, "from_the_nearest_Ta_site_A": 0.4}, "emptiest_Ta_site_before_it_was_emptied": {"height_A": 2.0, "neighbours_A": {"Ta": [2.67, 2.85, 2.87, 2.91, 2.95, 2.97, 3.01, 3.02, 3.11, 3.17, 3.23]}, "next_atom_beyond_those_A": 3.6, "Voronoi_volume_A3": 19.2}, "nearest_atom_to_that_site_now_A": 2.04, "Si_to_that_A": 2.88, "host_atoms_well_off_their_sites": 2, "over_the_lowest_form_eV": {"r²SCAN": 1.95}}], "lowest_form_over_the_lowest_state_of_Si_here_eV": {"r²SCAN": 0.78, "PBEsol": 0.66, "RPBE": 0.69}, "main_hops": [{"hop": 1, "between_forms": ["B", "A"], "atoms_that_move_A": [["Si", 3.25]], "Si_at_the_top": {"height_A": 0.05, "neighbours_A": {"Ta": [2.46, 2.51, 2.58, 2.75, 2.9, 2.91, 2.98]}, "next_atom_beyond_those_A": 3.48, "Voronoi_volume_A3": 18.7, "Bader_charge_e": -1.05}, "top_over_its_two_ends_eV": {"r²SCAN": [1.12, 1.9]}, "top_over_the_lowest_form_eV": {"r²SCAN": 1.9}}, {"hop": 2, "between_forms": ["one that isn't listed", "D"], "atoms_that_move_A": [["Ta", 1.21], ["Ta", 0.94], ["Ta", 0.89], ["Ta", 0.87], ["Ta", 0.84]], "Ta_at_the_top": {"height_A": 1.34, "neighbours_A": {"Si": [2.65], "Ta": [2.78, 2.84, 2.86, 2.87, 2.94, 3.01, 3.13, 3.22, 3.25, 3.27]}, "next_atom_beyond_those_A": 3.98, "Voronoi_volume_A3": 20.1, "Bader_charge_e": 0.13}, "top_over_the_lowest_form_eV": {"r²SCAN": 2.1}}, {"hop": 3, "between_forms": ["C", "D"], "atoms_that_move_A": [["Ta", 1.66]], "Ta_at_the_top": {"height_A": 1.54, "neighbours_A": {"Si": [2.54], "Ta": [2.75, 2.82, 2.92, 3.07, 3.11, 3.21, 3.29]}, "next_atom_beyond_those_A": 3.35, "Voronoi_volume_A3": 22.0, "Bader_charge_e": 0.3}, "top_over_its_two_ends_eV": {"r²SCAN": [0.62, 0.18]}, "top_over_the_lowest_form_eV": {"r²SCAN": 2.13}}], "lowest_route_along_[001]": {"hops_in_a_repeat": 10, "repeat_A": {"[001]": 1.65, "[1-30]": 5.23}, "highest_hop": 3, "migration_barrier_eV": {"r²SCAN": 2.13, "PBEsol": 2.27, "RPBE": 2.01}}, "lowest_route_along_[1-30]": {"hops_in_a_repeat": 10, "repeat_A": {"[001]": 1.65, "[1-30]": 5.23}, "highest_hop": 3, "migration_barrier_eV": {"r²SCAN": 2.13, "PBEsol": 2.27, "RPBE": 2.01}}}, {"defect": "Si as an interstitial, or on a site beside an interstitial Ta atom", "searched": {"PET-MAD": {"starts": 251, "forms": 85, "paths": 1240}, "r²SCAN": {"forms": 9, "paths": 8, "further_tops_looked_at": 21}}, "forms": [{"form": "A", "Si": {"height_A": 0.62, "neighbours_A": {"Ta": [2.46, 2.48, 2.58, 2.61, 2.66, 2.68, 2.71, 2.78]}, "next_atom_beyond_those_A": 3.15, "Voronoi_volume_A3": 14.6, "from_the_nearest_Ta_site_A": 1.88, "Bader_charge_e": -1.47}, "over_the_lowest_form_eV": {"r²SCAN": 0.0}}, {"form": "B", "Si": {"height_A": 1.79, "neighbours_A": {"Ta": [2.45, 2.47, 2.6, 2.69, 2.73, 2.77, 2.9, 2.91, 2.98, 3.17]}, "next_atom_beyond_those_A": 3.81, "Voronoi_volume_A3": 15.6, "from_the_nearest_Ta_site_A": 1.09, "Bader_charge_e": -1.29}, "Ta_atom_farthest_off_a_site": {"height_A": 0.42, "neighbours_A": {"Si": [2.45], "Ta": [2.63, 2.72, 2.77, 2.8, 2.81, 2.94, 3.05, 3.07]}, "next_atom_beyond_those_A": 3.22, "Voronoi_volume_A3": 16.8, "from_the_nearest_Ta_site_A": 1.4}, "Si_to_that_A": 2.45, "host_atoms_well_off_their_sites": 1, "over_the_lowest_form_eV": {"r²SCAN": 1.08}}], "lowest_form_over_the_lowest_state_of_Si_here_eV": {"r²SCAN": 0.02, "PBEsol": 0.19, "RPBE": 0.06}, "main_hops": [{"hop": 1, "between_forms": ["one that isn't listed", "one that isn't listed"], "atoms_that_move_A": [["Ta", 1.86], ["Ta", 1.4], ["Si", 1.05]], "Si_at_the_top": {"height_A": 2.84, "neighbours_A": {"Ta": [2.39, 2.42, 2.55, 2.62, 2.68, 2.76, 2.8, 2.92, 3.12]}, "next_atom_beyond_those_A": 3.47, "Voronoi_volume_A3": 15.0, "Bader_charge_e": -1.24}, "top_over_the_lowest_form_eV": {"r²SCAN": 2.11}}, {"hop": 2, "between_forms": ["one that isn't listed", "one that isn't listed"], "atoms_that_move_A": [["Si", 2.28], ["Ta", 1.41], ["Ta", 1.13], ["Ta", 0.88]], "Si_at_the_top": {"height_A": 2.13, "neighbours_A": {"Ta": [2.39, 2.46, 2.48, 2.49, 2.5, 2.66]}, "next_atom_beyond_those_A": 3.28, "Voronoi_volume_A3": 15.2, "Bader_charge_e": -1.21}, "top_over_the_lowest_form_eV": {"r²SCAN": 2.13}}, {"hop": 3, "between_forms": ["B", "one that isn't listed"], "atoms_that_move_A": [["Si", 2.82], ["Ta", 1.53]], "Si_at_the_top": {"height_A": 1.97, "neighbours_A": {"Ta": [2.41, 2.49, 2.51, 2.65, 2.67, 2.75, 2.78, 3.1]}, "next_atom_beyond_those_A": 3.5, "Voronoi_volume_A3": 15.9, "Bader_charge_e": -1.26}, "top_over_the_lowest_form_eV": {"r²SCAN": 2.17}}, {"hop": 4, "between_forms": ["B", "A"], "atoms_that_move_A": [["Si", 3.68], ["Ta", 1.3], ["Ta", 0.87]], "Si_at_the_top": {"height_A": 1.58, "neighbours_A": {"Ta": [2.41, 2.46, 2.5, 2.62, 2.67, 2.69, 2.74]}, "next_atom_beyond_those_A": 3.42, "Voronoi_volume_A3": 15.7, "Bader_charge_e": -1.27}, "top_over_its_two_ends_eV": {"r²SCAN": [1.15, 2.23]}, "top_over_the_lowest_form_eV": {"r²SCAN": 2.23}}], "lowest_route_along_[001]": {"hops_in_a_repeat": 18, "repeat_A": {"[001]": 18.18, "[1-30]": 5.22}, "highest_hop": 4, "migration_barrier_eV": {"r²SCAN": 2.23, "PBEsol": 2.03, "RPBE": 2.03}}, "lowest_route_along_[1-30]": {"hops_in_a_repeat": 18, "repeat_A": {"[001]": 18.18, "[1-30]": 5.22}, "highest_hop": 4, "migration_barrier_eV": {"r²SCAN": 2.23, "PBEsol": 2.03, "RPBE": 2.03}}}], "result": {"in the perfect crystal": {"carried_in_r²SCAN_by": "Si as an interstitial, or on a site beside an interstitial Ta atom", "activation_energy_eV": {"r²SCAN": 3.29, "PBEsol": 3.4, "RPBE": 3.13}}, "along [001]": {"carried_in_r²SCAN_by": "Si as an interstitial, or on a site beside an interstitial Ta atom", "activation_energy_eV": {"r²SCAN": 2.25, "PBEsol": 2.22, "RPBE": 2.09}}, "along [1-30]": {"carried_in_r²SCAN_by": "Si as an interstitial, or on a site beside an interstitial Ta atom", "activation_energy_eV": {"r²SCAN": 2.25, "PBEsol": 2.22, "RPBE": 2.09}}, "segregation_energy_eV_negative_if_bound": {"r²SCAN": -1.18, "PBEsol": -1.23, "RPBE": -1.17}, "easiest_top_over_the_lowest_state_in_the_perfect_crystal_eV": {"r²SCAN": 1.07, "PBEsol": 0.99, "RPBE": 0.92}, "easiest_direction_less_the_perfect_crystal_eV": {"r²SCAN": -1.04, "PBEsol": -1.18, "RPBE": -1.04}, "agreement": "The methods agree on the sign. In r²SCAN, PBEsol and RPBE the activation energy is lower along the boundary. They span 0.14 eV, or 12% of the largest.", "with_the_segregation_energy_counted": {"about": "That difference plus the segregation energy is the change in the activation energy of the flux of Si, while it's dilute and in equilibrium with the perfect crystal. A strongly bound one soon fills its sites, and then gains less.", "easiest_direction_less_the_perfect_crystal_eV": {"r²SCAN": -2.21, "PBEsol": -2.41, "RPBE": -2.21}, "agreement": "The methods agree on the sign. In r²SCAN, PBEsol and RPBE that flux has a lower activation energy along the boundary. They span 0.20 eV, or 8% of the largest."}, "log10_rates": {"about": "The common logarithm of (kT/h) exp(−E/kT), per second, with that activation energy as E. The prefactor is assumed, and entropies and correlation are left out, so it may be off by a few powers of ten.", "at_100_C": {"easiest direction": {"r²SCAN": -17.5, "PBEsol": -17.1, "RPBE": -15.3, "spread": 2.2}, "perfect crystal": {"r²SCAN": -31.5, "PBEsol": -33.0, "RPBE": -29.4, "spread": 3.6}}, "at_400_C": {"easiest direction": {"r²SCAN": -3.7, "PBEsol": -3.5, "RPBE": -2.5, "spread": 1.2}, "perfect crystal": {"r²SCAN": -11.5, "PBEsol": -12.3, "RPBE": -10.3, "spread": 2.0}}}}, "structures": {"of": "Si as an interstitial, or on a site beside an interstitial Ta atom, at the boundary, relaxed in r²SCAN", "cell_A": [[9.9145, 0.0, 0.0], [-3.3048, 10.4508, 0.0], [0.0, 0.0, 27.0863]], "boundary_at_z_A": 13.54, "symbols": "Ta Ta Ta Ta Ta Ta Ta Ta Ta Ta Ta Ta Ta Ta Ta Ta Ta Ta Ta Ta Ta Ta Ta Ta Ta Ta Ta Ta Ta Ta Ta Ta Ta Ta Ta Ta Ta Ta Ta Ta Ta Ta Ta Ta Ta Ta Ta Ta Ta Ta Ta Ta Ta Ta Ta Ta Ta Ta Ta Ta Ta Ta Ta Ta Ta Ta Ta Ta Ta Ta Ta Ta Ta Ta Ta Ta Ta Ta Ta Ta Ta Ta Ta Ta Ta Ta Ta Ta Ta Ta Ta Ta Ta Ta Ta Ta Ta Ta Ta Ta Ta Ta Ta Ta Ta Ta Ta Ta Ta Ta Ta Ta Ta Ta Ta Ta Ta Ta Ta Ta Ta Ta Ta Ta Ta Ta Ta Ta Ta Ta Ta Ta Ta Ta Ta Ta Ta Ta Ta Ta Ta Ta Ta Ta Ta Ta Ta Ta Ta Ta Ta Ta Si", "lowest_form_A": [[3.7, 8.57, 0.0], [7.23, 5.45, 0.76], [2.65, 3.88, 0.76], [0.13, 5.2, 1.03], [0.39, 2.35, 1.96], [2.46, 6.86, 2.0], [3.29, 4.25, 25.09], [-0.44, 4.96, 25.13], [0.96, 2.58, 26.05], [1.83, 6.49, 26.32], [6.4, 8.06, 26.33], [4.52, 5.96, 27.08], [2.05, 13.8, 0.0], [5.58, 10.67, 0.76], [1.0, 9.1, 0.76], [-1.52, 10.42, 1.03], [-1.26, 7.58, 1.96], [0.81, 12.08, 2.0], [1.63, 9.47, 25.09], [-2.09, 10.19, 25.13], [-0.7, 7.81, 26.05], [0.17, 11.71, 26.32], [4.75, 13.28, 26.33], [2.87, 11.18, 27.08], [5.48, 7.64, 2.04], [5.14, 4.55, 2.74], [-1.27, 4.46, 3.17], [2.12, 4.33, 3.3], [7.01, 6.52, 4.1], [0.43, 6.52, 4.12], [3.82, 6.55, 4.27], [5.38, 8.66, 5.13], [3.8, 3.37, 5.22], [0.4, 3.37, 5.24], [0.44, 0.28, 6.22], [5.41, 5.51, 6.23], [2.07, 5.46, 6.26], [3.78, 7.61, 7.26], [2.08, 2.36, 7.29], [7.06, 7.59, 7.28], [7.08, 4.49, 8.31], [3.71, 4.49, 8.32], [0.44, 4.41, 8.41], [2.07, 6.52, 9.26], [5.44, 6.56, 9.4], [0.46, 1.37, 9.42], [5.39, 3.55, 10.26], [7.11, 8.66, 10.28], [2.36, 3.23, 10.81], [0.43, 5.42, 11.39], [3.54, 6.08, 11.48], [6.99, 5.55, 11.74], [5.7, 8.05, 12.46], [4.67, 3.73, 12.8], [0.17, 2.35, 12.79], [2.04, 4.45, 13.49], [2.8, 1.76, 13.58], [-0.7, 5.02, 14.13], [4.14, 6.38, 14.17], [6.26, 4.62, 14.79], [5.93, 8.11, 15.74], [3.86, 3.48, 15.6], [1.04, 2.79, 15.58], [1.44, 5.86, 16.18], [7.78, 5.94, 16.68], [4.37, 6.06, 16.86], [-0.4, 3.93, 17.69], [6.1, 3.85, 17.68], [2.72, 3.9, 17.91], [1.22, 1.74, 18.72], [2.78, 7.07, 18.79], [6.17, 7.06, 18.8], [6.18, 10.17, 19.82], [1.17, 4.94, 19.83], [4.54, 4.97, 19.85], [2.84, 2.82, 20.84], [4.53, 8.09, 20.88], [-0.44, 2.85, 20.88], [-0.47, 5.95, 21.85], [2.92, 5.95, 21.88], [6.18, 6.03, 21.95], [4.6, 3.91, 22.81], [1.22, 3.89, 22.97], [6.16, 9.12, 23.0], [1.26, 6.94, 23.78], [-0.47, 1.83, 23.93], [4.29, 7.15, 24.34], [6.29, 5.02, 25.04], [3.83, 12.87, 2.05], [3.48, 9.77, 2.74], [-2.92, 9.68, 3.17], [0.46, 9.56, 3.3], [5.35, 11.75, 4.09], [-1.23, 11.76, 4.11], [2.16, 11.78, 4.27], [3.73, 13.89, 5.13], [2.14, 8.58, 5.22], [-1.24, 8.58, 5.22], [-1.21, 5.5, 6.25], [3.76, 10.74, 6.22], [0.4, 10.7, 6.25], [2.13, 12.86, 7.27], [0.45, 7.57, 7.29], [5.39, 12.82, 7.3], [5.42, 9.75, 8.27], [2.07, 9.74, 8.27], [-1.18, 9.66, 8.35], [0.39, 11.76, 9.24], [3.75, 11.8, 9.42], [-1.17, 6.54, 9.41], [3.73, 8.74, 10.24], [5.37, 13.88, 10.44], [0.79, 8.62, 10.63], [-1.3, 10.65, 11.45], [1.64, 11.45, 11.58], [5.43, 10.74, 11.53], [3.95, 13.02, 12.6], [3.22, 9.25, 12.81], [-1.12, 7.71, 12.36], [0.5, 9.68, 13.55], [1.43, 7.09, 13.42], [-2.3, 10.0, 14.27], [2.22, 11.84, 14.42], [4.81, 10.6, 14.56], [4.71, 13.21, 15.59], [2.64, 8.65, 15.56], [-0.48, 7.92, 15.5], [-0.3, 11.05, 16.35], [6.25, 11.15, 16.77], [2.84, 11.27, 16.91], [-2.07, 9.07, 17.65], [4.49, 9.16, 17.78], [1.14, 9.07, 17.75], [-0.46, 6.97, 18.66], [1.12, 12.27, 18.77], [4.56, 12.3, 18.82], [4.5, 15.38, 19.78], [-0.44, 10.13, 19.76], [2.87, 10.19, 19.82], [1.18, 8.04, 20.82], [2.87, 13.31, 20.86], [-2.08, 8.07, 20.85], [-2.1, 11.16, 21.86], [1.27, 11.17, 21.86], [4.51, 11.25, 21.97], [2.95, 9.14, 22.81], [-0.43, 9.11, 22.96], [4.5, 14.34, 23.0], [-0.39, 12.16, 23.79], [-2.12, 7.06, 23.92], [2.64, 12.37, 24.35], [4.64, 10.24, 25.04], [7.37, 6.86, 14.16]], "top_of_the_easiest_route_A": [[3.7, 8.57, 0.0], [7.23, 5.45, 0.76], [2.65, 3.88, 0.76], [0.13, 5.2, 1.03], [0.39, 2.35, 1.96], [2.46, 6.86, 2.0], [3.29, 4.25, 25.09], [-0.44, 4.96, 25.13], [0.96, 2.58, 26.05], [1.83, 6.49, 26.32], [6.4, 8.06, 26.33], [4.52, 5.96, 27.08], [2.05, 13.8, 0.0], [5.58, 10.67, 0.76], [1.0, 9.1, 0.76], [-1.52, 10.42, 1.03], [-1.26, 7.58, 1.96], [0.81, 12.08, 2.0], [1.63, 9.47, 25.09], [-2.09, 10.19, 25.13], [-0.7, 7.81, 26.05], [0.17, 11.71, 26.32], [4.75, 13.28, 26.33], [2.87, 11.18, 27.08], [5.47, 7.64, 2.05], [5.13, 4.56, 2.75], [-1.29, 4.46, 3.17], [2.1, 4.34, 3.31], [7.0, 6.53, 4.09], [0.41, 6.54, 4.13], [3.79, 6.56, 4.28], [5.36, 8.67, 5.13], [3.77, 3.37, 5.22], [0.38, 3.37, 5.23], [0.39, 0.29, 6.22], [5.39, 5.53, 6.22], [2.04, 5.46, 6.27], [3.75, 7.64, 7.27], [2.03, 2.35, 7.3], [7.02, 7.6, 7.32], [7.04, 4.57, 8.3], [3.7, 4.46, 8.32], [0.39, 4.4, 8.4], [2.07, 6.4, 9.22], [5.36, 6.58, 9.4], [0.41, 1.3, 9.45], [5.39, 3.6, 10.26], [6.95, 8.74, 10.43], [2.1, 3.32, 10.7], [0.29, 5.29, 11.59], [3.4, 5.95, 11.57], [6.96, 5.56, 11.55], [5.68, 7.9, 12.61], [4.67, 3.62, 12.78], [-0.04, 2.57, 12.97], [2.11, 4.26, 13.65], [2.8, 1.59, 13.34], [-0.62, 4.94, 14.47], [3.99, 6.22, 14.29], [6.53, 5.33, 14.5], [6.07, 8.06, 15.52], [4.42, 3.19, 15.52], [1.14, 2.64, 15.62], [1.36, 5.88, 16.49], [7.86, 5.95, 16.78], [4.52, 6.05, 16.85], [-0.39, 3.87, 17.68], [6.21, 3.9, 17.71], [2.86, 3.86, 17.68], [1.28, 1.77, 18.68], [2.86, 7.07, 18.77], [6.2, 7.06, 18.81], [6.2, 10.16, 19.8], [1.25, 4.91, 19.76], [4.55, 4.94, 19.8], [2.86, 2.81, 20.81], [4.56, 8.09, 20.87], [-0.4, 2.85, 20.86], [-0.43, 5.94, 21.85], [2.95, 5.94, 21.85], [6.19, 6.02, 21.96], [4.62, 3.91, 22.81], [1.25, 3.9, 22.95], [6.17, 9.11, 23.0], [1.28, 6.93, 23.78], [-0.45, 1.84, 23.92], [4.3, 7.15, 24.34], [6.3, 5.02, 25.04], [3.82, 12.87, 2.04], [3.47, 9.77, 2.75], [-2.94, 9.69, 3.17], [0.45, 9.55, 3.31], [5.33, 11.75, 4.09], [-1.24, 11.76, 4.12], [2.14, 11.77, 4.28], [3.71, 13.9, 5.13], [2.1, 8.6, 5.25], [-1.27, 8.6, 5.25], [-1.23, 5.52, 6.24], [3.7, 10.73, 6.26], [0.39, 10.71, 6.26], [2.08, 12.86, 7.25], [0.4, 7.56, 7.31], [5.37, 12.83, 7.3], [5.36, 9.76, 8.3], [1.89, 9.7, 8.46], [-1.25, 9.68, 8.31], [0.4, 11.94, 9.31], [3.68, 11.84, 9.33], [-1.16, 6.65, 9.51], [3.74, 8.68, 10.28], [5.36, 13.87, 10.34], [1.12, 7.99, 11.06], [-0.59, 9.95, 11.01], [1.98, 11.01, 11.43], [4.85, 10.84, 11.65], [3.91, 13.33, 12.64], [3.21, 8.81, 12.99], [-1.39, 7.49, 12.77], [0.52, 9.48, 13.6], [1.32, 6.86, 13.72], [-2.2, 10.04, 14.4], [2.34, 11.47, 14.15], [4.89, 10.57, 14.57], [4.48, 13.29, 15.56], [2.63, 8.58, 15.68], [-0.54, 7.93, 15.65], [-0.18, 11.03, 16.29], [6.23, 11.18, 16.76], [2.83, 11.31, 16.8], [-2.05, 9.1, 17.66], [4.55, 9.15, 17.72], [1.16, 9.09, 17.82], [-0.41, 6.98, 18.72], [1.18, 12.3, 18.74], [4.55, 12.3, 18.81], [4.55, 15.38, 19.82], [-0.42, 10.15, 19.79], [2.91, 10.2, 19.83], [1.21, 8.04, 20.83], [2.9, 13.31, 20.87], [-2.07, 8.08, 20.86], [-2.09, 11.17, 21.85], [1.29, 11.17, 21.86], [4.55, 11.25, 21.96], [2.97, 9.14, 22.81], [-0.41, 9.12, 22.96], [4.52, 14.34, 23.0], [-0.37, 12.16, 23.78], [-2.11, 7.06, 23.92], [2.65, 12.38, 24.34], [4.65, 10.24, 25.04], [0.72, 0.46, 11.96]]}, "notes_on_the_results": {"doubts": ["For Si in place of Ta, with one Ta vacancy, at the boundary: at its highest point in either direction the two sides have sheared by 0.4 Å, which one defect couldn't do to a wide boundary, so that barrier may depend on the cell's width."]}, "run_times": ["search for forms and paths on the learned potential PET-MAD, 38 runs (127 to 153 atoms): 2 to 1,941 s each on 8 vCPUs (AMD EPYC, Intel Xeon).", "search for forms and paths on the learned potential PET-MAD, 2 runs (151 to 153 atoms): 1,814 to 7,371 s each on 16 vCPUs (AMD EPYC).", "force constants on the learned potential PET-MAD, from which DFT's optimiser starts, 14 runs (151 to 153 atoms): 36 to 233 s each on 8 vCPUs (AMD EPYC, Intel Xeon).", "r²SCAN relaxations of forms, paths and saddles in the DFT code, 24 runs (151 to 153 atoms): 14 to 245 s each on one H100.", "r²SCAN single point, with a search for lower electronic states, in the DFT code, 22 runs (127 to 153 atoms): 43 to 65 s each on one H100.", "PBEsol stresses of the perfect crystal, for its lattice, in the DFT code (1 atoms): 38 s on 16 vCPUs (Intel Xeon).", "PBEsol single point, with a search for lower electronic states, in the DFT code, 13 runs (127 to 153 atoms): 15 to 51 s each on one H100.", "RPBE stresses of the perfect crystal, for its lattice, in the DFT code (1 atoms): 9 s on 16 vCPUs (Intel Xeon).", "RPBE single point, with a search for lower electronic states, in the DFT code, 13 runs (127 to 153 atoms): 16 to 37 s each on one H100.", "r²SCAN relaxations of forms, paths and saddles in the DFT code, in which at least one calculation stopped for want of memory: 696 s on 8 vCPUs (AMD EPYC 9755).", "r²SCAN single point, with a search for lower electronic states, in the DFT code, 2 runs (128 to 152 atoms): 503 to 5,020 s each on 16 vCPUs (Intel Xeon).", "r²SCAN relaxations of forms, paths and saddles in the DFT code, 26 runs (127 to 129 atoms): 323 to 9,188 s each on 8 vCPUs (AMD EPYC 9755)."]}